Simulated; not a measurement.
{"formula": "NiPd3Sn2", "space_group": "Ibam", "property": "band gap", "method": {"name": "HSE06, without phonons or spin–orbit coupling, but for the values that name the coupling", "program": "dft", "known_error": "In our tests HSE06 closed several narrow gaps, of up to 0.3 eV, and an optical one of 0.75 eV. A zero can also be false where the real crystal has a lower symmetry."}, "structure": {"cell": {"a": 5.465, "b": 13.416, "c": 5.488}, "sites": [["Ni", "4a", 0, 0, 0.25], ["Pd", "4b", 0.5, 0, 0.25], ["Pd", "8j", 0.24, 0.3275, 0], ["Sn", "8j", 0.2303, 0.1313, 0]], "relaxed_in": "r²SCAN", "starting_structure": "a calculated one from the Alexandria database"}, "values": {"band_gap_eV": 0.0, "band_gap_with_spin_orbit_eV": 0.0}, "ground_state": {"method": "r²SCAN", "program": "dft", "energy_above_hull_meV_per_atom": 61, "band_gap_eV": 0.0, "band_gap_with_spin_orbit_eV": 0.0, "magnetic_order": "none"}, "notes_on_the_results": {"notes": ["The valence and conduction bands overlap, by at least 0.56 eV.", "When HSE06 is made self-consistent with spin–orbit coupling, any gap is still under 0.05 eV."]}, "run_times": {"this_property": ["HSE06 single point with band energies (12 atoms, 75 k-points, bands at 15 k-points): 55 s on 16 vCPUs (Intel Xeon).", "HSE06+SOC single point with band energies (12 atoms, 75 k-points, bands at 2 k-points): 6.7 min on 32 vCPUs (Intel Xeon).", "Together these used 3.8 vCPU-hours."]}}